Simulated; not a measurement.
{"formula": "SrCa2Zn6", "space_group": "P6/mmm", "property": "plasma frequency and Fermi velocity", "method": {"name": "r²SCAN", "program": "The DFT code and BoltzTraP2 26.3.1", "known_error": "In our tests on 28 metals, its plasma frequencies missed the measured ones by 13% in the median and were mostly too high, most of all in the magnets Fe and FeSn, at 1.7 and 2.6 times the measured."}, "notes": ["BoltzTraP2 interpolated the bands from 1464 irreducible k-points. The sums over the Fermi surface are at 300 K, without spin–orbit coupling. The plasma frequency is Drude's, unscreened. All electrons are taken to have one mean free path λ, which isn't calculated. Correlations that make electrons heavier are left out."], "values": {"plasma_frequency_eV": 5.55, "rms_fermi_velocity_1e5_m_per_s": 6.59, "resistivity_times_mean_free_path_1e-16_ohm_m2": 11.7, "lowest_plasma_frequency_eV": 5.5, "highest_plasma_frequency_eV": 5.65, "resistivity_times_mean_free_path_along_best_axis_1e-16_ohm_m2": 11.7, "resistivity_times_mean_free_path_along_worst_axis_1e-16_ohm_m2": 11.8}, "structure": {"cell": {"a": 7.735, "c": 3.934}, "sites": [["Sr", "1a", 0, 0, 0], ["Ca", "2c", "1/3", "2/3", 0], ["Zn", "6k", 0.3373, 0, 0.5]], "relaxed_in": "r²SCAN", "starting_structure": "a calculated one from the Alexandria database"}, "ground_state": {"method": "r²SCAN", "program": "dft", "energy_above_hull_meV_per_atom": 29, "magnetic_order": "none"}, "notes_on_the_results": {"notes": ["The plasma frequency is 5.50 eV in the ab plane and 5.65 along c, with a root mean square of 5.55. On their own k-mesh, these sums have 0.62 states per eV and atom at the Fermi level.", "The resistivity times λ is 11.8 × 10⁻¹⁶ Ω m² in the ab plane and 11.7 along c, with a harmonic mean of 11.7."]}, "run_times": {"this_property": ["r²SCAN single point with band energies (9 atoms, 250 k-points, bands at 49 k-points): 19 s on 4 vCPUs (AMD EPYC).", "r²SCAN single point with band energies, 8 runs (9 atoms, 250 k-points): from 10 s (bands at 108 k-points) to 31 s (bands at 1,464 k-points) on 16 vCPUs (AMD EPYC), summing to 1.9 min.", "BoltzTraP2, band interpolation and Boltzmann transport, 5 runs (9 atoms, 7 bands): from 15 s (49 irreducible k-points) to 34 s (1,464 irreducible k-points) on 4 vCPUs (AMD EPYC), summing to 1.7 min.", "Together these used 39 vCPU-minutes."]}}